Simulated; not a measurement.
{"formula": "Zr2Pt2GaBi", "space_group": "I-42d", "property": "point defect", "of": {"defect": "O on Bi's site"}, "method": {"name": "r²SCAN supercell at one k-point, searched from several starting structures in PBEsol, corrected for its size, and set against HSE06's band edges", "program": "VASP 6.6.1, with our DFT code for the band edges and the permittivity, and pydefect 0.10.1 for the correction"}, "notes": ["This method has missed carriers that trap themselves on low-spin Co in its oxides, so it may miss one on Pt here, and a level near a band edge may in truth be deeper.", "O₂ is taken as no richer than at 1000 K and 1 bar, and all else is at 0 K.", "The remaining notes are on the crystal's structure and ground state.", "In an intermetallic compound, boride, carbide or silicide of a transition metal, the gap in r²SCAN can be too wide as well as too narrow.", "With spin–orbit coupling a gap in r²SCAN is usually too narrow, so it needn't be nearer the real one than the gap without."], "caution": "Some of these results are doubtful; see the notes after them.", "structure": {"cell": {"a": 6.359, "c": 12.672}, "sites": [["Zr", "8c", 0, 0, 0.2442], ["Pt", "8d", 0.2343, 0.25, 0.125], ["Ga", "4a", 0, 0, 0], ["Bi", "4b", 0, 0, 0.5]], "relaxed_in": "r²SCAN", "starting_structure": "a calculated one from the Open Quantum Materials Database"}, "values": {"host_band_gap_eV": 1.25, "stable_charges": null, "transition_levels": [{"charges": "0/-1", "above_valence_band_eV": 0.32, "below_conduction_band_eV": 0.93, "kind": "probably a shallow acceptor"}, {"charges": "-1/-2", "above_valence_band_eV": null, "below_conduction_band_eV": null}, {"charges": "-2/-3", "above_valence_band_eV": null, "below_conduction_band_eV": null}], "formation_energy_with_fermi_level_at_valence_band_top_eV": {"0": 5.26, "-1": 5.58, "-2": null, "-3": 7.32}, "formation_energy_with_fermi_level_in_mid_gap_eV": null, "growth_for_these_energies": {"favours_the_defect": "most", "chemical_potentials_from_elements_at_0_K_eV": {"O": -4.96, "Bi": -0.32}, "in_equilibrium_with": ["solid ZrPt from the Materials Project", "solid ZrPtGa from the Materials Project", "solid ZrO₂ from the Materials Project", "solid Pt₂ZrGa from our own calculations"]}, "unpaired_electrons": {"0": 1, "-1": 0, "-2": 1, "-3": 0}}, "ground_state": {"method": "r²SCAN", "program": "our DFT code", "energy_above_hull_meV_per_atom": 0, "magnetic_order": "none"}, "notes_on_the_results": {"notes": ["Charges from +1 to −3 were calculated, in a supercell of 60 atoms whose images lie 11.9 Å apart. There, at one mean-value k-point, away from Γ, VASP relaxed 24 defect structures with PBEsol, and then, with r²SCAN, the best at each charge that the defect held. A relaxation stops, often at its first step in the second functional, once it is predicted to gain under 4 meV more in the first or 8 meV in the second, and that gain is counted. One that runs out of steps may have up to 50 meV left. The size correction (after Kumagai and Oba) uses a static permittivity of 22.", "Aligned by the mean electrostatic potential, HSE06's valence-band top lies 0.17 eV below r²SCAN's, and its conduction-band bottom 0.01 eV below r²SCAN's, whose gap is 1.09 eV with the supercell's settings. These values leave out spin–orbit coupling, which narrows the ground state's gap by 0.14 eV. Unless it is said below, a deep level stays put while those edges move, so its depth changes by that edge's shift.", "At a charge of 0 the hole has a wide orbital made of the band's own states, so that hole's energy is counted from the valence-band top, and moves with it from r²SCAN to HSE06.", "At a charge of 0, with one unpaired electron and 57% of the atoms' spin on three Zr, one Pt and one O, it has 3 Zr at 2.04 to 3.19 Å and 1 Pt at 2.36 Å, where Bi had 4 Pt at 2.81 Å and 6 Zr at 3.18 to 3.24 Å (of which 3 Zr are now 3.93 to 4.42 Å away and 3 Pt are now 3.03 to 4.25 Å away), and lies 1.6 Å off the site. At a charge of −1, it has 3 Zr at 2.04 to 3.17 Å and 1 Pt at 2.36 Å, where Bi had 4 Pt at 2.81 Å and 6 Zr at 3.18 to 3.24 Å (of which 3 Zr are now 3.96 to 4.45 Å away and 3 Pt are now 3.03 to 4.25 Å away), and lies 1.6 Å off the site. At a charge of −3, it has 3 Zr at 2.09 to 2.21 Å and 1 Pt at 2.56 Å, where Bi had 4 Pt at 2.81 Å and 6 Zr at 3.18 to 3.24 Å (of which 3 Zr are now 4.17 to 4.65 Å away and 3 Pt are now 3.12 to 4.50 Å away), and lies 1.8 Å off the site, and one Zr atom has moved 0.9 Å towards the defect's site.", "The following capture's numbers are only for information, and aren't settled, since the energy of one of its two charges isn't. At a charge of −3 the defect can capture a hole from the valence-band top, which frees 0.87 eV. Its luminescence isn't settled, since with the atoms held the charge of −2 came out below its relaxed state, so these numbers are only for information. The relaxation is −0.05 eV within the cell, and −0.06 eV with the correction for its size, which would put the emission's peak at 0.93 eV. This capture is at the level (−2/−3), 0.87 eV above the valence-band top and 0.38 eV below the conduction-band bottom. That isn't among the levels above, since the state at a charge of −2 misses being stable by 0.00 eV where it comes nearest. In that state, with one unpaired electron and 62% of the atoms' spin on four Zr and one Pt, it has 3 Zr at 2.03 to 3.08 Å and 1 Pt at 2.36 Å, where Bi had 4 Pt at 2.81 Å and 6 Zr at 3.18 to 3.24 Å (of which 3 Zr are now 3.99 to 4.44 Å away and 3 Pt are now 3.05 to 4.27 Å away), and lies 1.6 Å off the site.", "At a charge of −2 the search missed a lower structure, that of the next charge, so its energy and levels aren't settled. That charge may be the lowest in mid-gap, so the energy there isn't settled.", "These numbers aren't settled, and are only for information. The charges that came out stable are 0, −1 and −3. With the Fermi level at the valence-band top, the formation energy came out at 6.26 eV at a charge of +1 and 6.45 eV at −2. Counted from the valence-band top, the runs put the level (−1/−3) at 0.87 eV. In mid-gap the formation energy came out at 4.96 eV.", "The level (0/−1) is probably shallow, since nearly all of its depth is the correction for the cell's size. Only the nearest neighbours are listed, so longer bonds may be left out."], "on_the_method": {"known_error": "Twenty donors' levels were 0.15 eV from measured ones on average, but the seven deeper than 0.1 eV were 0.4 off and the worst 1.4; formation energies were 0.5 eV off for Schottky and Frenkel pairs, nearly all in halides, and a like calculation of neutral oxygen vacancies was 0.8 eV off."}}, "run_times": {"this_property": ["Our DFT code, r²SCAN single point (12 atoms, 32 k-points): 12 s on 4 vCPUs (AMD EPYC).", "Our DFT code, HSE06 single point with band energies (12 atoms, 75 k-points, bands at 1 k-point): 83 s on 16 vCPUs (AMD EPYC).", "Our DFT code, r²SCAN single point with band energies (12 atoms, 75 k-points, bands at 4 k-points): 15 s on 4 vCPUs (AMD EPYC).", "Our DFT code, r²SCAN DFPT Γ-point phonons, permittivity and Born charges with their ground state (12 atoms, 5×5×5 k-mesh, further k-points of its own for the field's response): 84 s on 16 vCPUs (AMD EPYC).", "pydefect, finite-size charge corrections, 28 runs: 2 to 3 s each on 4 vCPUs (AMD EPYC), summing to 72 s.", "Its runs, timed or not, include those on the perfect crystal, and any on an element, but not those behind its hull of competing phases."]}}